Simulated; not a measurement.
{"formula": "ScZrRhAu", "space_group": "P4mm", "property": "magnetic ground state among collinear orders", "method": {"name": "r²SCAN", "program": "dft", "known_error": "On metals with no moment on V to Ni or in an f shell in our tests, it told rightly whether a magnet has a net moment or is an antiferromagnet in 4 of 7, gave moments to 7 of 18 that have no magnetic order, and made weak magnets' moments several times too large. Its competing phases and elements may have used any of our builds. Put on one zero, their energies agreed within 0.13 meV per atom in nine of ten, but about one magnetic run in fifty ended in another state."}, "notes": ["The moments are spins alone, and a site's is that within a sphere whose radius is about 0.4 of its atom's shortest bond.", "The values leave out spin–orbit coupling."], "caution": "Some of these results are doubtful; see the notes after them.", "values": {"magnetic_order": "antiferromagnetic", "kind_of_order_is_decided_in_this_method": false, "net_moment_μB_per_formula_unit": 0.0, "site_moments_μB": {"Zr": [0.19, -0.19]}, "list_of_orders": [{"order": "the ground state's order (spins opposed in all of the Zr–Zr pairs at 7.21 Å)", "energy_meV_per_magnetic_atom": -6.9}, {"order": "parallel spins", "energy_meV_per_magnetic_atom": -6.7}, {"order": "no moments", "energy_meV_per_magnetic_atom": 0}]}, "structure": {"cell": {"a": 3.171, "c": 7.278}, "sites": [["Sc", "1a", 0, 0, 0], ["Zr", "1a", 0, 0, 0.4667], ["Rh", "1b", 0.5, 0.5, 0.2249], ["Au", "1b", 0.5, 0.5, 0.7458]], "relaxed_in": "r²SCAN", "starting_structure": "a calculated one from the Alexandria database"}, "ground_state": {"method": "r²SCAN", "program": "dft", "energy_above_hull_meV_per_atom": 82}, "notes_on_the_results": {"notes": ["By their coarse meshes of k-points, the list's energies can be several meV off.", "The magnetic order is undecided, since the lowest states are too close to rank with confidence. The values are for one of them. Spins are parallel out to 7.09 Å, and opposed in all of the Zr–Zr pairs at 7.28 Å and in all at 7.94 Å. The spins form alternating (001) layers, 7.3 Å apart. DFT often gives a metal weak moments that the real one lacks, so this one's may not be real.", "This is the lowest state found from nine collinear starts. The list's distances and energies, per Zr, are from rougher runs with fewer k-points, on the structure relaxed from parallel spins. With the two compared states relaxed and with the full k-points, this state lies 1.8 meV per Zr below the state without moments."]}}